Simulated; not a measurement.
{"formula": "CaAgAu2", "space_group": "Pmmn", "property": "Mössbauer parameters", "of": {"nucleus": "197Au"}, "method": {"name": "r²SCAN", "program": "dft", "known_error": "Those of linear gold(I) were 11 to 38% too small, and those of square-planar gold(III) up to 1.9 mm/s off, most of all where the measured one is near zero."}, "notes": ["Spin–orbit coupling is left out, which can move the gradients at and beside Au. In our tests it moved some heavy elements' by next to nothing, and Bi's in Bi₂Se₃ by over half.", "The line was fitted to shifts from −1.47 to +2.45 mm/s, so one outside that range may be further off."], "structure": {"origin_choice": 2, "cell": {"a": 4.882, "b": 6.426, "c": 5.146}, "sites": [["Ca", "2a", 0.25, 0.25, 0.1826], ["Ag", "2b", 0.25, 0.75, 0.2097], ["Au", "4e", 0.25, 0.0039, 0.6835]], "relaxed_in": "r²SCAN", "starting_structure": "a calculated one from the Alexandria database"}, "values": {"sites": {"Au": {"isomer_shift_mm_per_s": null, "quadrupole_splitting_mm_per_s": 0.47, "Vzz_1e21_V_per_m2": 4.27, "asymmetry": 0.54, "Vzz_axis": "along its bonds to Ag and Ca"}}}, "ground_state": {"method": "r²SCAN", "program": "dft", "energy_above_hull_meV_per_atom": 63, "magnetic_order": "none"}, "notes_on_the_results": {"notes": ["The parameters are for atoms at rest. Velocities are for the γ ray of 77.3 keV. The splitting has the sign of eQVzz, for the ground level's tabulated quadrupole moment Q of +547 mb (Stone, IAEA, INDC(NDS)-0833, 2021).", "At Au the isomer shift comes out as +4.53 mm/s.", "By Löwdin's projections in the DFT code, Au's d orbitals hold 9.75 electrons, and dxy + dx²−y² − (dxz + dyz)/2 − dz² is 0.00, with z along the axis of Vzz. These counts move charge from anions to cations, so they compare only between sites with like neighbours, and to about 0.03 electron. A positive imbalance makes Vzz more positive, but uneven p orbitals, which aren't counted, often outweigh it.", "The isomer shift is against a source in Pt, from the density at the nucleus by a straight line that is fitted to the measured shifts of 12 sites. It misses those by nearly a fifth of their range, so the shift isn't given as a value."]}, "run_times": {"this_property": ["r²SCAN single point with electric field gradients (8 atoms, 2,376 k-points): 2.6 min on 4 vCPUs (Intel Xeon).", "r²SCAN single point with electric field gradients on a coarser k-mesh as a check (8 atoms, 1,134 k-points): 58 s on 4 vCPUs (Intel Xeon).", "r²SCAN single point (8 atoms, 560 k-points): 34 s on 4 vCPUs (AMD EPYC).", "Together these used 16 vCPU-minutes."]}}